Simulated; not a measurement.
{"subject": "Diffusion of Ru along the coincidence interface of Cu(111) with Si-terminated 3C-SiC(111)", "series": ["Solutes and the host's own atoms diffusing along the coincidence interface of Cu(111) with Si-terminated 3C-SiC(111), in which the moving element changes", "Diffusion of Ru along interfaces of Cu (fcc), in which the liner or cap changes"], "method": "Plane-wave PAW r²SCAN, at a cutoff of 450 eV, with no spin–orbit coupling, zero-point energy, tunnelling or entropy. The periodic cell has 163 sites and one defect, 9.1 Å from its images. Its size is fixed, as are the atoms at its second interface, 14.4 Å away through the Cu and 10.3 Å on the other side. The perfect crystal's cell has 108 sites, and meshes that are about as dense. A learned potential proposed the defect's forms and the hops between them, some of several atoms at once, from 4.5 Å into the Cu, where heights are negative, to 1.0 Å beyond the interface. The guest wasn't tried on the sites of the SiC or inside that, where it may lie lower. An optimiser of ours then relaxed on r²SCAN's forces the forms that might be lowest, and the forms and saddles of the lowest routes, aiming at 0.03 eV/Å, on 6 k-points and with a Gaussian smearing of 0.25 eV. It passed by those of the host's hops that the potential, corrected by the case's DFT results, put about 0.3 eV or more under their route's top. Hops in which atoms pass from site to site in a ring round the cell were left out. Each relaxed hop was traced from end to end, in steps that move no atom by more than about 1 Å, so a short one may have no points but its ends and its top. No frequencies were calculated. Each energy is a single point on 34 k-points, with a search for lower electronic states, extrapolated from a smearing of 0.15 eV. There the program solves a few k-points and interpolates to the rest, and the search's trials take a coarser mesh. The other methods are such single points on r²SCAN's deciding structures, on 34 k-points, scaled to their own volume of Cu: PBEsol (390 eV, lengths × 0.9964) and RPBE (390 eV, lengths × 1.0269). Lengths, charges and moments are r²SCAN's. A route is a chain of hops that carries Ru on without end, at least partly along the named direction, and its migration barrier is its highest point over that defect's lowest form. A guest and its vacancy or extra atom travel together, within about half the cell's width, so routes on which they part are left out. Each activation energy counts from the lowest state in its own cell, so where the interface binds the mover it can have a higher one than the crystal and still carry more. An activation energy adds the cost of forming that defect from the lowest state of Ru in the same cell, with the host's atoms taken from or given to the perfect crystal.", "known_errors": "In random cases without a gap, a second search, twice as hard and on another potential, changed the easiest direction's value by 0.03 eV on average (2% of the mean value), and by over 0.1 eV in 4 of 32, and the other direction's by 0.02 eV on average (1% of the mean value), and by over 0.1 eV in 3 of 32. In tests, mostly of metals' grain boundaries, a new search in a cell of about twice the area changed the easiest direction's value by 0.15 eV on average (8% of the mean value), and by over 0.1 eV in 7 of 12, and the other direction's by 0.13 eV on average (6% of the mean value), and by over 0.1 eV in 3 of 11. One ordered boundary or interface at 0 K isn't a real one, which is more disordered and has many routes.", "lab_check": "This sort missed its lab check, of activation energies along wires' interfaces. Differences between liners or caps were off by 0.39 eV, or 128% of their measured size. Real liners and caps are often amorphous, and ours are crystals.", "clean_interface": {"method": "r²SCAN", "surface_cells_of_wire_and_partner": [13, 9], "angle_between_their_shortest_lattice_vectors_deg": 13.9, "wire_strain_percent": 0, "partner_principal_strains_percent": [-1.4, -1.4], "wire_thickness_A": 14.4, "partner_thickness_A": 10.3, "wire_atoms_in_a_full_layer": 13, "wire_atoms_added_at_the_interface": 0, "wires_outer_layers": [{"atoms": 13, "spacing_from_the_partners_first_layer_A": 2.2}], "pairs_across_the_interface": {"Cu-C": {"shortest_A": 2.81}, "Cu-Si": {"shortest_A": 2.33, "within_2.92_A": {"pairs_per_nm2": 26.4, "mean_A": 2.55}}}, "work_of_separation_J_m2": 3.3, "work_of_parting_one_layer_within_the_wire_J_m2": 2.95, "found_by": "learned potentials' searches over translations and the number of the wire's atoms, with the lowest forms relaxed in r²SCAN. The orientation and termination were chosen, and the interface was kept sharp."}, "doubts": ["Some of these results are doubtful; see the notes after them."], "in_the_perfect_crystal": [{"defect": "Ru on a site", "searched": {"PET-MAD": {"starts": 5, "forms": 1}, "r²SCAN": {"forms": 1}}, "forms": [{"form": "A", "Ru": {"neighbours_A": {"Cu": [2.55, 2.55, 2.55, 2.55, 2.55, 2.56, 2.56, 2.56, 2.56, 2.56, 2.56, 2.56]}, "next_atom_beyond_those_A": 3.58, "Voronoi_volume_A3": 11.8, "from_the_nearest_Cu_site_A": 0.0, "Bader_charge_e": -0.25, "moment_muB": -0.0}, "over_the_lowest_form_eV": {"r²SCAN": 0.0}}], "lowest_form_over_the_lowest_state_of_Ru_here_eV": {"r²SCAN": 0.0, "PBEsol": 0.0, "RPBE": 0.0}}, {"defect": "Ru in place of Cu, with one Cu vacancy", "searched": {"PET-MAD": {"starts": 20, "forms": 6, "paths": 9}, "r²SCAN": {"forms": 6, "paths": 1}}, "forms": [{"form": "A", "Ru": {"neighbours_A": {"Cu": [2.54, 2.55, 2.55, 2.55, 2.55, 2.55, 2.56, 2.56, 2.56, 2.56, 2.56, 2.56]}, "next_atom_beyond_those_A": 3.56, "Voronoi_volume_A3": 11.8, "from_the_nearest_Cu_site_A": 0.02, "Bader_charge_e": -0.25, "moment_muB": -0.0}, "emptiest_Cu_site_before_it_was_emptied": {"neighbours_A": {"Cu": [2.53, 2.53, 2.53, 2.53, 2.53, 2.53, 2.53, 2.53, 2.53, 2.53, 2.53, 2.53]}, "next_atom_beyond_those_A": 3.58, "Voronoi_volume_A3": 11.4}, "nearest_atom_to_that_site_now_A": 2.48, "Ru_to_that_A": 4.36, "over_the_lowest_form_eV": {"r²SCAN": 0.0}}, {"form": "B", "Ru": {"neighbours_A": {"Cu": [2.55, 2.55, 2.55, 2.56, 2.56, 2.56, 2.56, 2.56, 2.56, 2.56, 2.56, 2.56]}, "next_atom_beyond_those_A": 3.57, "Voronoi_volume_A3": 11.8, "from_the_nearest_Cu_site_A": 0.01, "Bader_charge_e": -0.25, "moment_muB": 0.0}, "emptiest_Cu_site_before_it_was_emptied": {"neighbours_A": {"Cu": [2.53, 2.53, 2.53, 2.53, 2.53, 2.53, 2.53, 2.53, 2.53, 2.53, 2.53, 2.53]}, "next_atom_beyond_those_A": 3.58, "Voronoi_volume_A3": 11.4}, "nearest_atom_to_that_site_now_A": 2.49, "Ru_to_that_A": 5.65, "over_the_lowest_form_eV": {"r²SCAN": 0.05}}, {"form": "C", "Ru": {"neighbours_A": {"Cu": [2.55, 2.55, 2.55, 2.55, 2.56, 2.56, 2.56, 2.56, 2.56, 2.56, 2.56, 2.58]}, "next_atom_beyond_those_A": 3.57, "Voronoi_volume_A3": 11.8, "from_the_nearest_Cu_site_A": 0.01, "Bader_charge_e": -0.25, "moment_muB": -0.0}, "emptiest_Cu_site_before_it_was_emptied": {"neighbours_A": {"Cu": [2.53, 2.53, 2.53, 2.53, 2.53, 2.53, 2.53, 2.53, 2.53, 2.53, 2.53, 2.53]}, "next_atom_beyond_those_A": 3.58, "Voronoi_volume_A3": 11.4}, "nearest_atom_to_that_site_now_A": 2.46, "Ru_to_that_A": 5.04, "over_the_lowest_form_eV": {"r²SCAN": 0.1}}, {"form": "D", "Ru": {"neighbours_A": {"Cu": [2.52, 2.52, 2.52, 2.52, 2.55, 2.55, 2.57, 2.57, 2.58, 2.58, 2.58]}, "next_atom_beyond_those_A": 3.49, "Voronoi_volume_A3": 12.7, "from_the_nearest_Cu_site_A": 0.06, "Bader_charge_e": -0.23, "moment_muB": 0.0}, "emptiest_Cu_site_before_it_was_emptied": {"neighbours_A": {"Cu": [2.53, 2.53, 2.53, 2.53, 2.53, 2.53, 2.53, 2.53, 2.53, 2.53, 2.53, 2.53]}, "next_atom_beyond_those_A": 3.58, "Voronoi_volume_A3": 11.4}, "nearest_atom_to_that_site_now_A": 2.46, "Ru_to_that_A": 2.46, "over_the_lowest_form_eV": {"r²SCAN": 0.13}}], "lowest_form_over_the_lowest_state_of_Ru_here_eV": {"r²SCAN": 1.13, "PBEsol": 1.23, "RPBE": 0.98}, "main_hops": [{"hop": 1, "between_forms": ["D", "D"], "atoms_that_move_A": [["Ru", 2.4]], "Ru_at_the_top": {"neighbours_A": {"Cu": [2.41, 2.41, 2.41, 2.41, 2.73, 2.73, 2.73, 2.73]}, "next_atom_beyond_those_A": 3.28, "Voronoi_volume_A3": 14.8, "Bader_charge_e": -0.03, "moment_muB": 1.37}, "top_over_its_two_ends_eV": {"r²SCAN": [1.14, 1.14]}, "top_over_the_lowest_form_eV": {"r²SCAN": 1.26}}], "lowest_route_in_any_direction": {"hops_in_a_repeat": 5, "repeat_A": 2.53, "highest_hop": 1, "migration_barrier_eV": {"r²SCAN": 1.26, "PBEsol": 1.33, "RPBE": 1.22}}}, {"defect": "Ru as an interstitial, or on a site beside an interstitial Cu atom", "not_calculated": "The learned potential put this defect's forms, and any routes that it found, over 1 eV above another's."}], "at_the_interface": [{"defect": "Ru on a site", "searched": {"PET-MAD": {"starts": 26, "forms": 10}, "r²SCAN": {"forms": 1}}, "forms": [{"form": "A", "Ru": {"height_A": -0.6, "neighbours_A": {"C": [2.33], "Si": [2.44, 2.45, 2.55], "Cu": [2.57, 2.59, 2.6, 2.63, 2.65, 2.68, 2.85, 2.85, 2.92]}, "next_atom_beyond_those_A": 3.77, "Voronoi_volume_A3": 12.5, "from_the_nearest_Cu_site_A": 0.52, "Bader_charge_e": -0.37, "moment_muB": 0.0}, "over_the_lowest_form_eV": {"r²SCAN": 0.0}}], "lowest_form_over_the_lowest_state_of_Ru_here_eV": {"r²SCAN": 0.0, "PBEsol": 0.0, "RPBE": 0.0}}, {"defect": "Ru in place of Cu, with one Cu vacancy", "searched": {"PET-MAD": {"starts": 240, "forms": 225, "paths": 422}, "r²SCAN": {"forms": 31, "paths": 23, "further_tops_looked_at": 19}}, "forms": [{"form": "A", "Ru": {"height_A": -0.62, "neighbours_A": {"C": [2.34], "Si": [2.43, 2.45, 2.58], "Cu": [2.56, 2.59, 2.62, 2.67, 2.67, 2.69, 2.8, 2.83, 2.91]}, "next_atom_beyond_those_A": 3.76, "Voronoi_volume_A3": 12.6, "from_the_nearest_Cu_site_A": 0.5, "Bader_charge_e": -0.36, "moment_muB": 0.0}, "emptiest_Cu_site_before_it_was_emptied": {"height_A": -1.07, "neighbours_A": {"Cu": [2.47, 2.51, 2.51, 2.54, 2.55, 2.56, 2.57, 2.57, 2.58], "Si": [2.6, 2.74]}, "next_atom_beyond_those_A": 3.11, "Voronoi_volume_A3": 12.4}, "nearest_atom_to_that_site_now_A": 2.3, "Ru_to_that_A": 4.19, "over_the_lowest_form_eV": {"r²SCAN": 0.0}}, {"form": "B", "Ru": {"height_A": -0.6, "neighbours_A": {"C": [2.33], "Si": [2.44, 2.47, 2.47], "Cu": [2.54, 2.62, 2.62, 2.7, 2.76, 2.76, 2.81, 2.94]}, "next_atom_beyond_those_A": 3.71, "Voronoi_volume_A3": 13.4, "from_the_nearest_Cu_site_A": 0.54, "Bader_charge_e": -0.38, "moment_muB": 0.0}, "emptiest_Cu_site_before_it_was_emptied": {"height_A": -1.14, "neighbours_A": {"Si": [2.38], "Cu": [2.47, 2.5, 2.52, 2.52, 2.53, 2.54, 2.54, 2.57, 2.58]}, "next_atom_beyond_those_A": 3.06, "Voronoi_volume_A3": 12.3}, "nearest_atom_to_that_site_now_A": 2.27, "Ru_to_that_A": 2.27, "over_the_lowest_form_eV": {"r²SCAN": 0.01}}, {"form": "C", "Ru": {"height_A": -0.62, "neighbours_A": {"C": [2.34], "Si": [2.4, 2.48, 2.56], "Cu": [2.55, 2.55, 2.7, 2.73, 2.73, 2.79, 2.81, 2.93]}, "next_atom_beyond_those_A": 3.73, "Voronoi_volume_A3": 13.9, "from_the_nearest_Cu_site_A": 0.49, "Bader_charge_e": -0.33, "moment_muB": 0.0}, "emptiest_Cu_site_before_it_was_emptied": {"height_A": -1.07, "neighbours_A": {"Cu": [2.47, 2.51, 2.51, 2.54, 2.55, 2.56, 2.57, 2.57, 2.58], "Si": [2.6, 2.74]}, "next_atom_beyond_those_A": 3.11, "Voronoi_volume_A3": 12.4}, "nearest_atom_to_that_site_now_A": 2.31, "Ru_to_that_A": 2.36, "over_the_lowest_form_eV": {"r²SCAN": 0.07}}, {"form": "D", "Ru": {"height_A": -0.97, "neighbours_A": {"Si": [2.46, 2.62, 2.83], "Cu": [2.5, 2.51, 2.55, 2.62, 2.63, 2.65, 2.71, 2.76]}, "next_atom_beyond_those_A": 3.21, "Voronoi_volume_A3": 13.5, "from_the_nearest_Cu_site_A": 0.68, "Bader_charge_e": -0.44, "moment_muB": 0.0}, "emptiest_Cu_site_before_it_was_emptied": {"height_A": -1.23, "neighbours_A": {"Si": [2.33], "Cu": [2.49, 2.49, 2.49, 2.53, 2.53, 2.53, 2.53, 2.53, 2.53]}, "next_atom_beyond_those_A": 3.46, "Voronoi_volume_A3": 11.9}, "nearest_atom_to_that_site_now_A": 1.95, "Ru_to_that_A": 1.95, "over_the_lowest_form_eV": {"r²SCAN": 0.97}}, {"form": "E", "Ru": {"height_A": -1.3, "neighbours_A": {"Si": [2.37], "Cu": [2.5, 2.51, 2.51, 2.52, 2.54, 2.56, 2.56, 2.57, 2.58]}, "next_atom_beyond_those_A": 3.43, "Voronoi_volume_A3": 12.3, "from_the_nearest_Cu_site_A": 0.18, "Bader_charge_e": -0.57, "moment_muB": -0.0}, "emptiest_Cu_site_before_it_was_emptied": {"height_A": -3.18, "neighbours_A": {"Cu": [2.49, 2.51, 2.52, 2.52, 2.52, 2.53, 2.53, 2.54, 2.54, 2.55, 2.57, 2.62]}, "next_atom_beyond_those_A": 3.51, "Voronoi_volume_A3": 11.5}, "nearest_atom_to_that_site_now_A": 2.32, "Ru_to_that_A": 4.18, "over_the_lowest_form_eV": {"r²SCAN": 1.17}}, {"form": "F", "Ru": {"height_A": -1.25, "neighbours_A": {"Si": [2.36], "Cu": [2.49, 2.49, 2.51, 2.53, 2.54, 2.55, 2.56, 2.6]}, "next_atom_beyond_those_A": 3.32, "Voronoi_volume_A3": 13.5, "from_the_nearest_Cu_site_A": 0.33, "Bader_charge_e": -0.55, "moment_muB": 0.31}, "emptiest_Cu_site_before_it_was_emptied": {"height_A": -1.16, "neighbours_A": {"Si": [2.39], "Cu": [2.47, 2.49, 2.52, 2.52, 2.53, 2.54, 2.54, 2.55, 2.57]}, "next_atom_beyond_those_A": 3.22, "Voronoi_volume_A3": 12.3}, "nearest_atom_to_that_site_now_A": 2.18, "Ru_to_that_A": 2.45, "over_the_lowest_form_eV": {"r²SCAN": 1.21}}], "main_hops": [{"hop": 1, "between_forms": ["F", "D"], "atoms_that_move_A": [["Ru", 1.83]], "Ru_at_the_top": {"height_A": -0.92, "neighbours_A": {"Si": [2.34, 2.69], "Cu": [2.46, 2.46, 2.55, 2.67, 2.75, 2.79, 2.9, 2.91], "C": [2.88]}, "next_atom_beyond_those_A": 3.3, "Voronoi_volume_A3": 14.3, "Bader_charge_e": -0.53, "moment_muB": -0.0}, "top_over_its_two_ends_eV": {"r²SCAN": [0.3, 0.54]}, "top_over_the_lowest_form_eV": {"r²SCAN": 1.51}}, {"hop": 2, "between_forms": ["one that isn't listed", "one that isn't listed"], "atoms_that_move_A": [["Cu", 2.42]], "Cu_at_the_top": {"height_A": -2.1, "neighbours_A": {"Cu": [2.36, 2.37, 2.38, 2.39, 2.71, 2.72, 2.73], "Ru": [2.77]}, "next_atom_beyond_those_A": 3.19, "Voronoi_volume_A3": 14.9, "Bader_charge_e": 0.09, "moment_muB": 0.0}, "top_over_the_lowest_form_eV": {"r²SCAN": 1.62}}, {"hop": 3, "between_forms": ["one that isn't listed", "one that isn't listed"], "atoms_that_move_A": [["Cu", 2.39]], "Cu_at_the_top": {"height_A": -1.03, "neighbours_A": {"Cu": [2.29, 2.37, 2.41], "Si": [2.39]}, "next_atom_beyond_those_A": 2.68, "Voronoi_volume_A3": 15.1, "Bader_charge_e": 0.01, "moment_muB": 0.0}, "top_over_the_lowest_form_eV": {"r²SCAN": 1.63}}, {"hop": 4, "between_forms": ["E", "one that isn't listed"], "atoms_that_move_A": [["Cu", 2.64]], "Cu_at_the_top": {"height_A": -2.09, "neighbours_A": {"Cu": [2.35, 2.35, 2.36, 2.37, 2.59, 2.7, 2.71, 2.77]}, "next_atom_beyond_those_A": 3.24, "Voronoi_volume_A3": 14.7, "Bader_charge_e": 0.07, "moment_muB": -0.0}, "top_over_the_lowest_form_eV": {"r²SCAN": 1.73}}, {"hop": 5, "between_forms": ["E", "F"], "atoms_that_move_A": [["Cu", 2.22]], "Cu_at_the_top": {"height_A": -2.14, "neighbours_A": {"Cu": [2.37, 2.38, 2.39, 2.42, 2.66, 2.67, 2.77, 2.84]}, "next_atom_beyond_those_A": 3.1, "Voronoi_volume_A3": 14.7, "Bader_charge_e": 0.1, "moment_muB": 0.0}, "top_over_its_two_ends_eV": {"r²SCAN": [0.56, 0.52]}, "top_over_the_lowest_form_eV": {"r²SCAN": 1.73}}], "lowest_route_along_[-101]": {"hops_in_a_repeat": 23, "repeat_A": {"[-101]": 6.32, "[1-21]": 6.57}, "highest_hop": 5, "migration_barrier_eV": {"r²SCAN": 1.73, "PBEsol": 1.75, "RPBE": 1.53}}, "lowest_route_along_[1-21]": {"hops_in_a_repeat": 23, "repeat_A": {"[-101]": 6.32, "[1-21]": 6.57}, "highest_hop": 5, "migration_barrier_eV": {"r²SCAN": 1.73, "PBEsol": 1.75, "RPBE": 1.53}}}, {"defect": "Ru as an interstitial, or on a site beside an interstitial Cu atom", "not_calculated": "The learned potential put this defect's forms, and any routes that it found, over 1 eV above another's."}], "result": {"in the perfect crystal": {"carried_in_r²SCAN_by": "Ru in place of Cu, with one Cu vacancy", "activation_energy_eV": {"r²SCAN": 2.39, "PBEsol": 2.56, "RPBE": 2.2}}, "along [-101]": {"carried_in_r²SCAN_by": "Ru in place of Cu, with one Cu vacancy", "activation_energy_eV": {"r²SCAN": 2.67, "PBEsol": 2.8, "RPBE": 2.39}}, "along [1-21]": {"carried_in_r²SCAN_by": "Ru in place of Cu, with one Cu vacancy", "activation_energy_eV": {"r²SCAN": 2.67, "PBEsol": 2.8, "RPBE": 2.39}}, "segregation_energy_eV_negative_if_bound": {"r²SCAN": -1.02, "PBEsol": -0.99, "RPBE": -0.91}, "easiest_top_over_the_lowest_state_in_the_perfect_crystal_eV": {"r²SCAN": 1.65, "PBEsol": 1.81, "RPBE": 1.48}, "easiest_direction_less_the_perfect_crystal_eV": {"r²SCAN": 0.27, "PBEsol": 0.24, "RPBE": 0.19}, "agreement": "The methods agree on the sign. In r²SCAN, PBEsol and RPBE the activation energy is higher along the interface. They span 0.08 eV, or 30% of the largest.", "with_the_segregation_energy_counted": {"about": "That difference plus the segregation energy is the change in the activation energy of the flux of Ru, while it's dilute and in equilibrium with the perfect crystal. A strongly bound one soon fills its sites, and then gains less.", "easiest_direction_less_the_perfect_crystal_eV": {"r²SCAN": -0.74, "PBEsol": -0.75, "RPBE": -0.72}, "agreement": "The methods agree on the sign. In r²SCAN, PBEsol and RPBE that flux has a lower activation energy along the interface. They span 0.03 eV, or 4% of the largest."}, "log10_rates": {"about": "The common logarithm of (kT/h) exp(−E/kT), per second, with that activation energy as E. The prefactor is assumed, and entropies and correlation are left out, so it may be off by a few powers of ten.", "at_100_C": {"easiest direction": {"r²SCAN": -23.2, "PBEsol": -24.9, "RPBE": -19.4, "spread": 5.5}, "perfect crystal": {"r²SCAN": -19.4, "PBEsol": -21.7, "RPBE": -16.8, "spread": 4.9}}, "at_400_C": {"easiest direction": {"r²SCAN": -6.8, "PBEsol": -7.8, "RPBE": -4.7, "spread": 3.1}, "perfect crystal": {"r²SCAN": -4.7, "PBEsol": -6.0, "RPBE": -3.3, "spread": 2.7}}}}, "structures": {"of": "Ru in place of Cu, with one Cu vacancy, at the interface, relaxed in r²SCAN", "cell_A": [[8.8487, 2.1895, 0.0], [-6.3205, 6.5684, 0.0], [0.0, 0.0, 24.6907]], "interface_at_z_A": 12.35, "symbols": "Si Si Si Si Si Si Si Si Si C C C C C C C C C Cu Cu Cu Cu Cu Cu Cu Cu Cu Cu Cu Cu Cu Si Si Si Si Si Si Si Si Si C C C C C C C C C Si Si Si Si Si Si Si Si Si C C C C C C C C C Si Si Si Si Si Si Si Si Si C C C C C C C C C Cu Cu Cu Cu Cu Cu Cu Cu Cu Cu Cu Cu Cu Cu Cu Cu Cu Cu Cu Cu Cu Cu Cu Cu Cu Cu Cu Cu Cu Cu Cu Cu Cu Cu Cu Cu Cu Cu Cu Cu Cu Cu Cu Cu Cu Cu Cu Cu Cu Cu Cu Cu Cu Cu Cu Cu Cu Cu Cu Cu Cu Cu Cu Cu Cu Cu Cu Cu Cu Cu Cu Cu Cu Cu Cu Cu Ru", "lowest_form_A": [[-2.1, 2.19, 21.06], [-6.31, 6.56, 21.04], [0.85, 2.91, 21.06], [-4.21, 4.38, 21.06], [-3.35, 7.3, 21.06], [3.8, 3.65, 21.06], [-1.25, 5.11, 21.08], [5.92, 1.46, 21.06], [1.69, 5.83, 21.06], [-0.83, 3.4, 21.69], [1.28, 1.2, 21.67], [2.11, 4.13, 21.62], [-2.94, 5.59, 21.69], [4.23, 1.94, 21.62], [5.06, 4.87, 21.62], [0.01, 6.33, 21.69], [7.19, 2.69, 21.67], [2.94, 7.06, 21.67], [5.03, 4.46, 23.58], [3.69, 6.58, 23.55], [-6.31, 6.56, 23.5], [-1.25, 2.24, 23.5], [-2.57, 4.43, 23.49], [-3.74, 6.54, 23.5], [1.32, 2.08, 23.55], [-0.01, 4.31, 23.49], [-1.18, 6.58, 23.49], [3.9, 2.17, 23.58], [2.48, 4.3, 23.58], [1.23, 6.54, 23.5], [6.4, 2.28, 23.55], [2.9, 0.74, 13.46], [-1.23, 5.14, 13.41], [-0.43, 8.03, 13.47], [0.82, 2.95, 13.44], [1.68, 5.87, 13.45], [-6.34, 6.58, 13.45], [3.77, 3.69, 13.47], [-4.24, 4.4, 13.42], [6.74, 4.39, 13.43], [4.19, 1.96, 14.06], [0.0, 6.35, 14.12], [7.14, 2.69, 14.1], [2.09, 4.16, 14.11], [2.94, 7.08, 14.12], [1.24, 1.24, 14.1], [5.05, 4.89, 14.09], [-2.95, 5.6, 14.06], [-0.86, 3.43, 14.1], [-2.95, 5.6, 15.98], [-0.85, 3.42, 16.0], [-0.0, 6.34, 16.01], [1.25, 1.23, 16.0], [2.1, 4.16, 16.01], [2.94, 7.07, 16.0], [4.2, 1.96, 16.0], [5.05, 4.88, 15.99], [7.16, 2.69, 16.0], [-1.7, 6.83, 16.61], [0.41, 4.64, 16.63], [1.26, 7.56, 16.63], [2.52, 2.44, 16.62], [3.37, 5.36, 16.63], [-4.64, 6.1, 16.61], [5.47, 3.17, 16.61], [-2.54, 3.91, 16.62], [-0.43, 1.72, 16.62], [-2.53, 3.9, 18.53], [-0.42, 1.71, 18.52], [0.42, 4.63, 18.53], [-4.63, 6.09, 18.51], [2.53, 2.44, 18.52], [3.37, 5.36, 18.53], [-1.68, 6.82, 18.53], [5.48, 3.17, 18.52], [1.26, 7.55, 18.52], [-1.26, 5.12, 19.16], [0.84, 2.92, 19.15], [1.68, 5.85, 19.15], [-3.37, 7.3, 19.15], [3.79, 3.65, 19.14], [-4.22, 4.39, 19.15], [-0.42, 8.03, 19.15], [-2.1, 2.2, 19.14], [-6.32, 6.57, 19.14], [6.34, 3.64, 0.92], [5.08, 5.84, 0.92], [-5.02, 5.83, 0.91], [0.02, 1.43, 0.91], [-1.25, 3.63, 0.89], [-2.48, 5.83, 0.89], [2.58, 1.43, 0.92], [1.28, 3.59, 0.91], [0.04, 5.79, 0.89], [5.12, 1.43, 0.91], [3.83, 3.62, 0.93], [2.56, 5.79, 0.92], [1.31, 7.99, 0.91], [7.65, 2.87, 2.98], [-2.47, 2.88, 2.99], [-3.72, 5.07, 2.98], [1.33, 0.68, 2.98], [0.05, 2.87, 2.98], [-1.2, 5.06, 2.98], [-2.45, 7.25, 2.97], [2.59, 2.87, 2.99], [1.32, 5.05, 2.98], [0.07, 7.24, 2.98], [5.12, 2.87, 2.99], [3.86, 5.07, 2.99], [2.6, 7.25, 2.98], [-2.44, 4.32, 5.06], [-3.69, 6.5, 5.05], [1.36, 2.11, 5.04], [0.09, 4.3, 5.06], [-1.16, 6.5, 5.06], [3.89, 2.12, 5.05], [2.62, 4.3, 5.04], [1.36, 6.48, 5.04], [6.41, 2.12, 5.05], [5.14, 4.31, 5.06], [3.89, 6.5, 5.05], [-6.23, 6.5, 5.04], [-1.18, 2.12, 5.06], [-1.15, 3.56, 7.13], [-2.39, 5.76, 7.15], [2.66, 1.37, 7.13], [1.4, 3.53, 7.13], [0.12, 5.74, 7.12], [5.17, 1.38, 7.15], [3.91, 3.54, 7.14], [2.66, 5.72, 7.1], [1.38, 7.92, 7.09], [6.42, 3.55, 7.14], [5.18, 5.74, 7.13], [-4.93, 5.75, 7.09], [0.12, 1.36, 7.1], [0.15, 2.79, 9.18], [-1.12, 4.97, 9.21], [-2.36, 7.21, 9.28], [2.72, 2.78, 9.26], [1.41, 4.96, 9.16], [0.14, 7.17, 9.17], [5.2, 2.81, 9.28], [3.95, 4.99, 9.18], [2.68, 7.17, 9.11], [7.73, 2.8, 9.13], [-2.39, 2.82, 9.21], [-3.63, 5.0, 9.16], [1.43, 0.62, 9.15], [1.4, 2.09, 11.27], [0.14, 4.22, 11.31], [-1.11, 6.28, 11.28], [2.74, 4.28, 11.28], [1.46, 6.38, 11.17], [6.57, 2.01, 11.22], [5.3, 4.32, 11.34], [4.0, 6.46, 11.17], [-6.15, 6.43, 11.14], [-1.12, 2.06, 11.22], [-3.66, 6.4, 11.22], [4.05, 1.99, 11.73]], "top_of_the_easiest_route_A": [[-2.1, 2.19, 21.06], [-6.31, 6.56, 21.04], [0.85, 2.91, 21.06], [-4.21, 4.38, 21.06], [-3.35, 7.3, 21.06], [3.8, 3.65, 21.06], [-1.25, 5.11, 21.08], [5.92, 1.46, 21.06], [1.69, 5.83, 21.06], [-0.83, 3.4, 21.69], [1.28, 1.2, 21.67], [2.11, 4.13, 21.62], [-2.94, 5.59, 21.69], [4.23, 1.94, 21.62], [5.06, 4.87, 21.62], [0.01, 6.33, 21.69], [7.19, 2.69, 21.67], [2.94, 7.06, 21.67], [5.03, 4.46, 23.58], [3.69, 6.58, 23.55], [-6.31, 6.56, 23.5], [-1.25, 2.24, 23.5], [-2.57, 4.43, 23.49], [-3.74, 6.54, 23.5], [1.32, 2.08, 23.55], [-0.01, 4.31, 23.49], [-1.18, 6.58, 23.49], [3.9, 2.17, 23.58], [2.48, 4.3, 23.58], [1.23, 6.54, 23.5], [6.4, 2.28, 23.55], [2.91, 0.8, 13.44], [-1.29, 5.13, 13.43], [-0.42, 8.05, 13.49], [0.83, 2.97, 13.44], [1.68, 5.88, 13.47], [-6.33, 6.6, 13.41], [3.8, 3.71, 13.48], [-4.24, 4.42, 13.43], [6.74, 4.4, 13.44], [4.2, 1.99, 14.11], [-0.02, 6.34, 14.11], [7.16, 2.7, 14.11], [2.1, 4.17, 14.12], [2.94, 7.09, 14.13], [1.24, 1.27, 14.1], [5.06, 4.92, 14.11], [-2.98, 5.65, 14.05], [-0.86, 3.44, 14.11], [-2.96, 5.63, 15.98], [-0.85, 3.43, 16.0], [-0.01, 6.34, 16.01], [1.26, 1.25, 16.0], [2.11, 4.16, 16.01], [2.94, 7.08, 16.0], [4.21, 1.97, 16.02], [5.06, 4.9, 16.01], [7.16, 2.7, 16.0], [-1.69, 6.83, 16.62], [0.42, 4.64, 16.64], [1.26, 7.56, 16.63], [2.52, 2.46, 16.63], [3.37, 5.38, 16.64], [-4.64, 6.11, 16.62], [5.48, 3.19, 16.63], [-2.53, 3.93, 16.62], [-0.43, 1.73, 16.63], [-2.53, 3.91, 18.53], [-0.42, 1.72, 18.52], [0.42, 4.63, 18.54], [-4.63, 6.09, 18.52], [2.53, 2.44, 18.53], [3.37, 5.36, 18.53], [-1.68, 6.82, 18.53], [5.48, 3.18, 18.53], [1.26, 7.55, 18.52], [-1.26, 5.12, 19.17], [0.84, 2.92, 19.15], [1.68, 5.85, 19.15], [-3.37, 7.3, 19.15], [3.8, 3.66, 19.14], [-4.22, 4.4, 19.15], [-0.41, 8.04, 19.15], [-2.1, 2.2, 19.15], [-6.32, 6.58, 19.14], [6.35, 3.63, 0.92], [5.08, 5.83, 0.9], [-5.01, 5.81, 0.9], [0.02, 1.41, 0.91], [-1.25, 3.62, 0.88], [-2.47, 5.82, 0.88], [2.59, 1.42, 0.91], [1.29, 3.58, 0.91], [0.05, 5.78, 0.88], [5.13, 1.42, 0.9], [3.83, 3.61, 0.92], [2.56, 5.78, 0.91], [1.32, 7.98, 0.9], [7.65, 2.84, 2.98], [-2.46, 2.86, 2.97], [-3.71, 5.04, 2.96], [1.34, 0.65, 2.96], [0.06, 2.84, 2.97], [-1.19, 5.04, 2.96], [-2.44, 7.22, 2.97], [2.6, 2.83, 2.97], [1.33, 5.02, 2.97], [0.08, 7.22, 2.97], [5.13, 2.84, 2.98], [3.86, 5.03, 2.97], [2.6, 7.22, 2.96], [-2.42, 4.28, 5.04], [-3.68, 6.45, 5.02], [1.36, 2.07, 5.02], [0.1, 4.26, 5.04], [-1.15, 6.46, 5.06], [3.91, 2.06, 5.04], [2.63, 4.24, 5.01], [1.37, 6.45, 5.02], [6.42, 2.08, 5.05], [5.16, 4.26, 5.04], [3.9, 6.45, 5.0], [-6.23, 6.45, 5.01], [-1.19, 2.08, 5.04], [-1.13, 3.52, 7.14], [-2.38, 5.72, 7.14], [2.68, 1.31, 7.07], [1.41, 3.46, 7.1], [0.15, 5.68, 7.12], [5.18, 1.3, 7.18], [3.94, 3.47, 7.11], [2.68, 5.65, 7.04], [1.39, 7.87, 7.08], [6.43, 3.5, 7.15], [5.2, 5.69, 7.08], [-4.92, 5.69, 7.03], [0.1, 1.32, 7.06], [0.18, 2.73, 9.17], [-1.09, 5.0, 9.2], [2.75, 2.66, 9.18], [1.47, 4.87, 9.13], [0.18, 7.1, 9.18], [5.21, 2.68, 9.27], [4.0, 4.88, 9.13], [2.71, 7.04, 9.03], [7.75, 2.73, 9.15], [-2.35, 2.77, 9.2], [-3.65, 4.92, 9.09], [1.41, 0.59, 9.0], [1.63, 1.94, 11.29], [0.33, 4.12, 11.26], [-0.81, 6.35, 11.37], [4.19, 2.04, 11.66], [2.89, 4.12, 11.24], [1.65, 6.28, 11.16], [6.68, 1.94, 11.26], [5.41, 4.21, 11.32], [4.16, 6.34, 11.15], [-0.98, 1.97, 11.26], [-2.24, 4.31, 11.25], [-2.86, 6.88, 10.21], [-5.91, 6.29, 11.1]]}, "notes_on_the_results": {"doubts": ["For Ru in place of Cu, with one Cu vacancy, at the interface: in this narrow cell it can travel through its periodic image, by a closed row of displaced atoms or by leaving a part of itself behind, which is no lone defect's route. Such forms, and the hops whose proposed paths do so, were set aside. "]}, "run_times": ["search for forms and paths on the learned potential PET-MAD, 24 runs (107 to 163 atoms): 2 to 2,925 s each on 8 vCPUs (AMD EPYC, Intel Xeon).", "search for forms and paths on the learned potential PET-MAD, 3 runs (162 to 164 atoms): 487 to 6,323 s each on 16 vCPUs (AMD EPYC, Intel Xeon).", "force constants on the learned potential PET-MAD, from which DFT's optimiser starts, 43 runs (162 to 163 atoms): 43 to 161 s each on 8 vCPUs (AMD EPYC, Intel Xeon).", "r²SCAN relaxations of forms, paths and saddles in the DFT code, 4 runs (162 to 163 atoms): 359 to 2,010 s each on 16 vCPUs (AMD EPYC, AMD EPYC 9755, Intel Xeon).", "r²SCAN single point, with a search for lower electronic states, in the DFT code, 18 runs (107 to 163 atoms): 31 to 69 s each on one H100.", "PBEsol stresses of the perfect crystal, for its lattice, in the DFT code (1 atoms): 4 s on 16 vCPUs (AMD EPYC).", "PBEsol single point, with a search for lower electronic states, in the DFT code (163 atoms): 337 s on 32 vCPUs (AMD EPYC 9755).", "RPBE stresses of the perfect crystal, for its lattice, in the DFT code (1 atoms): 5 s on 16 vCPUs (AMD EPYC).", "RPBE single point, with a search for lower electronic states, in the DFT code (163 atoms): 328 s on 32 vCPUs (AMD EPYC 9755).", "r²SCAN relaxations of forms, paths and saddles in the DFT code, 50 runs (162 atoms): 14 to 155 s each on one H100.", "PBEsol single point, with a search for lower electronic states, in the DFT code, 5 runs (108 to 162 atoms): 27 to 33 s each on one H100.", "RPBE single point, with a search for lower electronic states, in the DFT code, 5 runs (108 to 162 atoms): 24 to 42 s each on one H100.", "r²SCAN single point, with a search for lower electronic states, in the DFT code (163 atoms): 45 s on one H200.", "PBEsol single point, with a search for lower electronic states, in the DFT code (163 atoms): 28 s on one H200.", "RPBE single point, with a search for lower electronic states, in the DFT code (163 atoms): 33 s on one H200.", "r²SCAN relaxations of forms, paths and saddles in the DFT code, 7 runs (107 to 108 atoms): 572 to 1,474 s each on 8 vCPUs (AMD EPYC 9755).", "PBEsol single point, with a search for lower electronic states, in the DFT code, 3 runs (107 atoms): 393 to 617 s each on 16 vCPUs (AMD EPYC 9755, Intel Xeon 6975P-C).", "RPBE single point, with a search for lower electronic states, in the DFT code, 3 runs (107 atoms): 580 to 1,853 s each on 16 vCPUs (AMD EPYC 9755).", "r²SCAN single point, with a search for lower electronic states, in the DFT code (108 atoms): 371 s on 16 vCPUs (AMD EPYC).", "PBEsol single point, with a search for lower electronic states, in the DFT code (108 atoms): 364 s on 8 vCPUs (AMD EPYC).", "RPBE single point, with a search for lower electronic states, in the DFT code (108 atoms): 389 s on 8 vCPUs (AMD EPYC)."]}